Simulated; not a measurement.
{"subject": "A step of wet etching: the Si–N bond of Si(NH₂)₃–NHBH₂, attacked in water by HF, with 3 further water molecules", "context": "The cluster is a free molecule that stands for one site of SiBN, with no lattice to hold it. The etchant is met in dilute HF. Clusters and etchants are crossed systematically, so this needn't be a workable etch, and one step's rate isn't a film's etch rate.", "cluster_smiles": "B[NH:2][Si:1](N)(N)N", "etchant_smiles": "[FH:3]", "numbered_atoms": "1 is the centre, 2 leaves it, and 3 or an atom like it attacks. Protons on N, O, S and halogens are free to move, so the names are of the starting forms.", "total_charge": 0, "method": {"search": "A learned potential (OrbMol-v2), with a correction for the solvent that we fitted to DFT, searched at random for the complexes, intermediates and saddles, with protons passing directly or by way of the other molecules. It kept only paths on which the named etchant breaks the named bond, though a water may bind the centre too, and which leave the cluster's other bonds whole. So an attack by another of the molecules, on another bond or on a capping group may be faster. Most of that search ran on a quicker network that we taught to copy the potential, which then refined the lowest. All structures are closed shells, so no path by way of radicals, or of the solid's own electrons and holes, was searched.", "structures_and_vibrations": "B3LYP-D4 in PySCF, in a C-PCM continuum of water with SMD's radii (but at least 2 Å for metals), then converged the lowest candidates, followed each saddle downhill to both its ends by relaxations in short steps, and gave the vibrations, by differences of its forces. Its basis is def2-SVP on H to F, and def2-TZVP on heavier atoms without the main groups' f functions, with diffuse functions on N, chalcogens and halogens. Every structure, vibration and energy here is from DFT or beyond. ", "energies": "Final energies are single points by PySCF, in the def2-TZVPD basis with density fitting, in SMD's continuum of water at 25 °C, with SMD18's radii for Br and I and at least 2 Å for each metal. Elements past Kr have def2's scalar-relativistic core potentials, and there is no other relativity, no spin–orbit coupling and no counterpoise correction. The second continuum is C-PCM, with 1.2 times the van der Waals radii (1.32 Å for H, and at least 2.4 Å for metals) and no surface tensions. The values in a vacuum are on the same structures. There most ions with two or more negative charges don't bind their last electrons, which only the basis holds in. CCSD(T) is a composite estimate of its basis limit in a vacuum, with ωB97M-V's solvation energy added: Hartree–Fock in quadruple zeta, MP2's correlation extrapolated from triple and quadruple zeta (both by PySCF), and Psi4's DLPNO-CCSD(T) less its local MP2 in triple zeta, with its normal cut-offs, but for a tight one on pairs and looser ones on triples. The bases are jun-cc-pV(n+d)Z for H, B to F and Al to Cl, cc-pwCVnZ for the d block, and aug-cc-pwCVnZ less its highest diffuse shell for the heavier p block, with core potentials from Cu on. The d block's outer cores and the heavier p block's d shells are correlated, and other cores are frozen. On 14 small reactions of ours, the local approximation was 0.014 eV (0.6% of their mean size) from canonical CCSD(T) on average, and at most 0.04 eV (3%), and bound every complex a little too weakly.", "charges_and_bond_orders": "Charges, Wiberg's bond orders (both in intrinsic atomic orbitals) and frontier levels are ωB97M-V's in SMD. Atoms are numbered by their lines in that point's own structure, and angles are in degrees.", "free_energies": "A free energy adds to each method's energy the zero-point and thermal terms of a rigid rotor and harmonic oscillator, with Grimme's free-rotor entropy for soft modes, at 1 mol/L. Each state is the lowest arrangement that was found for it, with no symmetry number or entropy of conformers, so values are for one bond. Changes of conformer and of hydrogen bonds, the moves of protons away from an intermediate's centre or within the reactants' and products' complexes, and a metal's uptake of water are all taken to be fast.", "barriers_and_rates": "The barrier is the largest rise in free energy along the path, from the separate reactants, their complex, or any intermediate that is reached before that rise's top. B3LYP-D4, with estimated thermal terms, judges which minima off the path are so reached. But where such a minimum seemed deep enough to raise the barrier, and its way in lay within about 30 kJ/mol of that top, ωB97M-V at 25 °C settles it for all methods. Every method's barrier is along the path that is lowest by ωB97M-V, which needn't be its own lowest. Rates are Eyring's, with no tunnelling or recrossing. The continuum is that of pure water at 25 °C at every temperature, which is a rough stand-in for a hot or concentrated bath, and its own entropy is counted in the energy. Bringing molecules together costs a gas's entropy here, so a barrier from the separate reactants probably grows too fast with temperature, by roughly 15 kJ/mol in 100 K, and these rates give no reliable activation energy."}, "known_errors": "These calculations missed their check against measurements, in every method. On 31 measured rates of molecules in water, ωB97M-V's barriers are 13 kJ/mol (17%) off on average, which is over a hundredfold in rate. It orders 49 of 53 clearly different pairs of molecules' rates rightly, but its differences are about as far off as the measured ones are large. Against 19 etch rates of Si, Ge and their compounds, each taken as one site's barrier, it's 27 kJ/mol (30%) off, and orders only 16 of 21 clear pairs rightly, so it doesn't predict selectivities. Its 22 activation energies are 30 kJ/mol (51%) too low on average. No molecule tested an oxidation, fluoride's attack on Si, or any bond of Si or Ge but Si–O, and nothing tested HfO₂, ZrO₂, a low-k film or any III–V compound but AlN. For Si–N bonds, ωB97M-V's barriers are 38 kJ/mol (40%) too low on average against six etch rates of silicon nitride, and they wrongly make it faster than silica in dilute HF. In our own tests, three new searches in place of the one, with an earlier and less thorough way of following them up, moved 102 barriers by 4 kJ/mol (6%) on average, 13 of them by over 10, and by at most 26. Converging and vibrating the structures again in a triple-zeta basis on every atom moved 21 smaller cases' barriers by 1.2 kJ/mol (1.4%) on average, and by at most 4. The forces leave out the grid's response. Adding it, on a finer grid, moved 34 structures' free energies by 0.3 kJ/mol on average (0.4% of a typical barrier), and by at most 3.", "separate_reactants": {"about": "The zero of every level is the cluster alone at 1 mol/L, and the etchant together with its waters at 1 mol/L, each in the continuum.", "cluster": {"centre": "Si3", "centre's_charge": 1.75, "centre's_neighbours": [{"atoms": "Si3–N2", "group": "NH(B), which leaves", "length_ang": 1.76, "bond_order": 0.67, "charge": -0.95, "hydrogen_bonds_accepted": 0}, {"atoms": "Si3–N4", "group": "NH₂", "length_ang": 1.72, "bond_order": 0.81, "charge": -1.06, "hydrogen_bonds_accepted": 0, "angle_from_the_leaving_atom": 102}, {"atoms": "Si3–N5", "group": "NH₂", "length_ang": 1.714, "bond_order": 0.81, "charge": -1.05, "hydrogen_bonds_accepted": 0, "angle_from_the_leaving_atom": 105}, {"atoms": "Si3–N6", "group": "NH₂", "length_ang": 1.712, "bond_order": 0.83, "charge": -1.05, "hydrogen_bonds_accepted": 0, "angle_from_the_leaving_atom": 119}], "highest_filled_eV": -9.312, "lowest_empty_eV": 0.822}, "etchant_with_its_waters": {"molecules": "HF + 3 H₂O", "highest_filled_eV": -11.694}}, "mechanism": "associative: the centre takes a new group, and the bond breaks afterwards", "lowest_path_found": [{"point": "the reactants' complex", "molecules": "BSiH₁₀N₄⁺ + F⁻ + 3 H₂O", "free_energy_at_25_C_kJ_per_mol": {"ωB97M-V": 4.0, "PBE0-D3(BJ)": -2.8, "r²SCAN-D4": -2.8, "LC-ωPBE-D3(BJ)": -2.6, "CCSD(T)": 9.6, "ωB97M-V in C-PCM": 14.5}, "energy_without_thermal_terms_by_ωB97M-V_kJ_per_mol": -56.1, "centre": "Si3", "centre's_charge": 1.79, "centre's_neighbours": [{"atoms": "Si3–N2", "group": "NH(B), which leaves", "length_ang": 1.733, "bond_order": 0.72, "charge": -0.96, "hydrogen_bonds_accepted": 0}, {"atoms": "Si3–N4", "group": "NH₂", "length_ang": 1.682, "bond_order": 0.91, "charge": -1.04, "hydrogen_bonds_accepted": 0, "angle_from_the_leaving_atom": 108}, {"atoms": "Si3–N5", "group": "NH₃", "length_ang": 1.819, "bond_order": 0.58, "charge": -0.82, "hydrogen_bonds_accepted": 0, "angle_from_the_leaving_atom": 104}, {"atoms": "Si3–N6", "group": "NH₂", "length_ang": 1.707, "bond_order": 0.84, "charge": -1.02, "hydrogen_bonds_accepted": 1, "angle_from_the_leaving_atom": 121}]}, {"point": "saddle 1", "what": "Between the two ends of its descents, Si3–F7 forms.", "unstable_mode_per_cm": "112i", "that_mode_mostly_changes": ["Si3–F7"], "free_energy_at_25_C_kJ_per_mol": {"ωB97M-V": 6.1, "PBE0-D3(BJ)": 10.1, "r²SCAN-D4": 3.9, "LC-ωPBE-D3(BJ)": 5.3, "CCSD(T)": 11.9, "ωB97M-V in C-PCM": 17.1}, "energy_without_thermal_terms_by_ωB97M-V_kJ_per_mol": -46.5, "centre": "Si3", "centre's_charge": 1.76, "centre's_neighbours": [{"atoms": "Si3–N2", "group": "NH(B), which leaves", "length_ang": 1.757, "bond_order": 0.7, "charge": -0.95, "hydrogen_bonds_accepted": 0}, {"atoms": "Si3–N4", "group": "NH₃", "length_ang": 1.849, "bond_order": 0.53, "charge": -0.78, "hydrogen_bonds_accepted": 0, "angle_from_the_leaving_atom": 101}, {"atoms": "Si3–N5", "group": "NH₂", "length_ang": 1.697, "bond_order": 0.86, "charge": -1.03, "hydrogen_bonds_accepted": 0, "angle_from_the_leaving_atom": 105}, {"atoms": "Si3–N6", "group": "NH₂", "length_ang": 1.691, "bond_order": 0.88, "charge": -1.03, "hydrogen_bonds_accepted": 0, "angle_from_the_leaving_atom": 102}, {"atoms": "Si3–F7", "group": "F", "length_ang": 2.471, "bond_order": 0.12, "charge": -0.69, "hydrogen_bonds_accepted": 2, "angle_from_the_leaving_atom": 174}], "other_imaginary_modes_counted_as_real_per_cm": ["36i"]}, {"point": "intermediate 1", "what": "an adduct", "molecules": "BSiH₁₀N₄F + 3 H₂O", "free_energy_at_25_C_kJ_per_mol": {"ωB97M-V": -45.7, "PBE0-D3(BJ)": -45.8, "r²SCAN-D4": -49.7, "LC-ωPBE-D3(BJ)": -47.5, "CCSD(T)": -45.9, "ωB97M-V in C-PCM": -35.2}, "energy_without_thermal_terms_by_ωB97M-V_kJ_per_mol": -114.2, "centre": "Si3", "centre's_charge": 1.78, "centre's_neighbours": [{"atoms": "Si3–N2", "group": "NH(B), which leaves", "length_ang": 1.775, "bond_order": 0.66, "charge": -0.93, "hydrogen_bonds_accepted": 0}, {"atoms": "Si3–N4", "group": "NH₂", "length_ang": 1.748, "bond_order": 0.76, "charge": -1.0, "hydrogen_bonds_accepted": 1, "angle_from_the_leaving_atom": 118}, {"atoms": "Si3–N5", "group": "NH₂", "length_ang": 1.753, "bond_order": 0.75, "charge": -1.0, "hydrogen_bonds_accepted": 1, "angle_from_the_leaving_atom": 116}, {"atoms": "Si3–N6", "group": "NH₃", "length_ang": 1.991, "bond_order": 0.42, "charge": -0.77, "hydrogen_bonds_accepted": 0, "angle_from_the_leaving_atom": 91}, {"atoms": "Si3–F7", "group": "F", "length_ang": 1.721, "bond_order": 0.48, "charge": -0.66, "hydrogen_bonds_accepted": 0, "angle_from_the_leaving_atom": 90}], "imaginary_modes_counted_as_real_per_cm": ["39i"]}, {"point": "saddle 2", "what": "Between the two ends of its descents, Si3–O8 forms, H21 moves from O10 to N5 and H26 moves from O8 to O10.", "unstable_mode_per_cm": "1044i", "that_mode_mostly_changes": ["N5–H21", "O10–H21"], "free_energy_at_25_C_kJ_per_mol": {"ωB97M-V": 30.0, "PBE0-D3(BJ)": 22.8, "r²SCAN-D4": 9.6, "LC-ωPBE-D3(BJ)": 24.6, "CCSD(T)": 35.9, "ωB97M-V in C-PCM": 38.0}, "energy_without_thermal_terms_by_ωB97M-V_kJ_per_mol": -40.8, "centre": "Si3", "centre's_charge": 1.76, "centre's_neighbours": [{"atoms": "Si3–N2", "group": "NH(B), which leaves", "length_ang": 1.826, "bond_order": 0.6, "charge": -0.91, "hydrogen_bonds_accepted": 0}, {"atoms": "Si3–N4", "group": "NH₂", "length_ang": 1.812, "bond_order": 0.66, "charge": -0.98, "hydrogen_bonds_accepted": 1, "angle_from_the_leaving_atom": 99}, {"atoms": "Si3–N5", "group": "NH₂", "length_ang": 1.863, "bond_order": 0.58, "charge": -0.88, "hydrogen_bonds_accepted": 1, "angle_from_the_leaving_atom": 97}, {"atoms": "Si3–N6", "group": "NH₃", "length_ang": 1.987, "bond_order": 0.44, "charge": -0.74, "hydrogen_bonds_accepted": 0, "angle_from_the_leaving_atom": 90}, {"atoms": "Si3–F7", "group": "F", "length_ang": 1.706, "bond_order": 0.5, "charge": -0.65, "hydrogen_bonds_accepted": 0, "angle_from_the_leaving_atom": 92}, {"atoms": "Si3–O8", "group": "OH₂", "length_ang": 2.035, "bond_order": 0.34, "charge": -0.73, "hydrogen_bonds_accepted": 0, "angle_from_the_leaving_atom": 170}], "other_changing_bonds": [{"atoms": "N5–H21", "length_ang": 1.3, "bond_order": 0.43}, {"atoms": "O10–H21", "length_ang": 1.214, "bond_order": 0.43}], "other_imaginary_modes_counted_as_real_per_cm": ["22i"]}, {"point": "intermediate 2", "what": "an adduct", "molecules": "BSiH₁₂N₄OF + 2 H₂O", "free_energy_at_25_C_kJ_per_mol": {"ωB97M-V": -57.3, "PBE0-D3(BJ)": -54.1, "r²SCAN-D4": -64.7, "LC-ωPBE-D3(BJ)": -58.6, "CCSD(T)": -56.8, "ωB97M-V in C-PCM": -48.1}, "energy_without_thermal_terms_by_ωB97M-V_kJ_per_mol": -140.6, "centre": "Si3", "centre's_charge": 1.77, "centre's_neighbours": [{"atoms": "Si3–N2", "group": "NH(B), which leaves", "length_ang": 1.844, "bond_order": 0.58, "charge": -0.9, "hydrogen_bonds_accepted": 0}, {"atoms": "Si3–N4", "group": "NH₂", "length_ang": 1.808, "bond_order": 0.64, "charge": -0.99, "hydrogen_bonds_accepted": 1, "angle_from_the_leaving_atom": 95}, {"atoms": "Si3–N5", "group": "NH₃", "length_ang": 1.987, "bond_order": 0.42, "charge": -0.75, "hydrogen_bonds_accepted": 0, "angle_from_the_leaving_atom": 90}, {"atoms": "Si3–N6", "group": "NH₃", "length_ang": 1.982, "bond_order": 0.43, "charge": -0.74, "hydrogen_bonds_accepted": 0, "angle_from_the_leaving_atom": 88}, {"atoms": "Si3–F7", "group": "F", "length_ang": 1.742, "bond_order": 0.47, "charge": -0.66, "hydrogen_bonds_accepted": 0, "angle_from_the_leaving_atom": 88}, {"atoms": "Si3–O10", "group": "OH", "length_ang": 1.764, "bond_order": 0.57, "charge": -0.91, "hydrogen_bonds_accepted": 1, "angle_from_the_leaving_atom": 176}]}, {"point": "saddle 3", "what": "Between the two ends of its descents, Si3–N2 breaks, H22 moves from O9 to N2 and H23 moves from O8 to O9.", "unstable_mode_per_cm": "582i", "that_mode_mostly_changes": ["O9–H22", "N2–H22"], "free_energy_at_25_C_kJ_per_mol": {"ωB97M-V": 36.1, "PBE0-D3(BJ)": 36.8, "r²SCAN-D4": 20.9, "LC-ωPBE-D3(BJ)": 32.5, "CCSD(T)": 42.5, "ωB97M-V in C-PCM": 44.4}, "energy_without_thermal_terms_by_ωB97M-V_kJ_per_mol": -34.2, "centre": "Si3", "centre's_charge": 1.78, "centre's_neighbours": [{"atoms": "Si3–N2", "group": "NH₂(B), which leaves", "length_ang": 2.014, "bond_order": 0.4, "charge": -0.87, "hydrogen_bonds_accepted": 0}, {"atoms": "Si3–N4", "group": "NH₂", "length_ang": 1.77, "bond_order": 0.72, "charge": -1.06, "hydrogen_bonds_accepted": 0, "angle_from_the_leaving_atom": 96}, {"atoms": "Si3–N5", "group": "NH₃", "length_ang": 1.964, "bond_order": 0.45, "charge": -0.76, "hydrogen_bonds_accepted": 0, "angle_from_the_leaving_atom": 170}, {"atoms": "Si3–N6", "group": "NH₃", "length_ang": 2.011, "bond_order": 0.43, "charge": -0.75, "hydrogen_bonds_accepted": 0, "angle_from_the_leaving_atom": 85}, {"atoms": "Si3–F7", "group": "F", "length_ang": 1.724, "bond_order": 0.47, "charge": -0.63, "hydrogen_bonds_accepted": 0, "angle_from_the_leaving_atom": 89}, {"atoms": "Si3–O8", "group": "OH", "length_ang": 1.727, "bond_order": 0.61, "charge": -0.93, "hydrogen_bonds_accepted": 1, "angle_from_the_leaving_atom": 92}], "other_changing_bonds": [{"atoms": "N2–H22", "length_ang": 1.18, "bond_order": 0.53}, {"atoms": "O9–H22", "length_ang": 1.358, "bond_order": 0.32}]}, {"point": "the products' complex", "molecules": "SiH₈N₃OF + BH₄N + 2 H₂O", "free_energy_at_25_C_kJ_per_mol": {"ωB97M-V": -89.5, "PBE0-D3(BJ)": -86.2, "r²SCAN-D4": -99.2, "LC-ωPBE-D3(BJ)": -90.4, "CCSD(T)": -89.8, "ωB97M-V in C-PCM": -76.3}, "energy_without_thermal_terms_by_ωB97M-V_kJ_per_mol": -155.4, "centre": "Si3", "centre's_charge": 1.81, "centre's_neighbours": [{"atoms": "Si3–N2", "group": "NH₂(B), which leaves", "length_ang": 3.791, "bond_order": 0, "charge": -0.77, "hydrogen_bonds_accepted": 0}, {"atoms": "Si3–N4", "group": "NH₂", "length_ang": 1.716, "bond_order": 0.82, "charge": -1.05, "hydrogen_bonds_accepted": 0}, {"atoms": "Si3–N5", "group": "NH₃", "length_ang": 1.987, "bond_order": 0.42, "charge": -0.76, "hydrogen_bonds_accepted": 0}, {"atoms": "Si3–N6", "group": "NH₃", "length_ang": 1.985, "bond_order": 0.42, "charge": -0.75, "hydrogen_bonds_accepted": 0}, {"atoms": "Si3–F7", "group": "F", "length_ang": 1.661, "bond_order": 0.55, "charge": -0.62, "hydrogen_bonds_accepted": 0}, {"atoms": "Si3–O8", "group": "O", "length_ang": 1.597, "bond_order": 0.91, "charge": -1.07, "hydrogen_bonds_accepted": 3}]}], "other_minima": [{"point": "intermediate 3", "what": "an adduct", "molecules": "BSiH₁₂N₄O⁺ + F⁻ + 2 H₂O", "free_energy_at_25_C_kJ_per_mol": {"ωB97M-V": -58.2, "PBE0-D3(BJ)": -58.4, "r²SCAN-D4": -65.8, "LC-ωPBE-D3(BJ)": -63.4, "CCSD(T)": -54.7, "ωB97M-V in C-PCM": -49.6}, "energy_without_thermal_terms_by_ωB97M-V_kJ_per_mol": -132.9, "centre": "Si3", "centre's_charge": 1.75, "centre's_neighbours": [{"atoms": "Si3–N2", "group": "NH(B), which leaves", "length_ang": 1.773, "bond_order": 0.64, "charge": -0.95, "hydrogen_bonds_accepted": 0}, {"atoms": "Si3–N4", "group": "NH₂", "length_ang": 1.713, "bond_order": 0.85, "charge": -1.04, "hydrogen_bonds_accepted": 0, "angle_from_the_leaving_atom": 119}, {"atoms": "Si3–N5", "group": "NH₃", "length_ang": 1.966, "bond_order": 0.45, "charge": -0.77, "hydrogen_bonds_accepted": 0, "angle_from_the_leaving_atom": 90}, {"atoms": "Si3–N6", "group": "NH₃", "length_ang": 1.98, "bond_order": 0.43, "charge": -0.75, "hydrogen_bonds_accepted": 0, "angle_from_the_leaving_atom": 91}, {"atoms": "Si3–O8", "group": "OH", "length_ang": 1.651, "bond_order": 0.76, "charge": -0.95, "hydrogen_bonds_accepted": 0, "angle_from_the_leaving_atom": 115}]}], "ways_into_side_wells": [{"from": "the reactants' complex", "to": "an adduct", "point": "saddle 4", "what": "Between the two ends of its descents, Si3–O10 forms and H25 moves from O10 to F7.", "unstable_mode_per_cm": "67i", "that_mode_mostly_changes": ["Si3–O10"], "free_energy_at_25_C_kJ_per_mol": {"ωB97M-V": 37.4, "PBE0-D3(BJ)": 37.1, "r²SCAN-D4": 35.1, "LC-ωPBE-D3(BJ)": 32.8, "CCSD(T)": 45.7, "ωB97M-V in C-PCM": 54.7}, "energy_without_thermal_terms_by_ωB97M-V_kJ_per_mol": -18.0, "centre": "Si3", "centre's_charge": 1.77, "centre's_neighbours": [{"atoms": "Si3–N2", "group": "NH(B), which leaves", "length_ang": 1.729, "bond_order": 0.72, "charge": -0.95, "hydrogen_bonds_accepted": 0}, {"atoms": "Si3–N4", "group": "NH₂", "length_ang": 1.707, "bond_order": 0.83, "charge": -1.02, "hydrogen_bonds_accepted": 1, "angle_from_the_leaving_atom": 117}, {"atoms": "Si3–N5", "group": "NH₃", "length_ang": 1.873, "bond_order": 0.54, "charge": -0.77, "hydrogen_bonds_accepted": 0, "angle_from_the_leaving_atom": 103}, {"atoms": "Si3–N6", "group": "NH₂", "length_ang": 1.692, "bond_order": 0.89, "charge": -1.03, "hydrogen_bonds_accepted": 0, "angle_from_the_leaving_atom": 111}, {"atoms": "Si3–O10", "group": "OH₂", "length_ang": 2.785, "bond_order": 0.09, "charge": -0.82, "hydrogen_bonds_accepted": 0, "angle_from_the_leaving_atom": 81}]}, {"from": "an adduct", "to": "intermediate 3", "point": "saddle 5", "what": "Between the two ends of its descents, H25 moves from F7 to N6.", "unstable_mode_per_cm": "180i", "that_mode_mostly_changes": ["N6–H25"], "free_energy_at_25_C_kJ_per_mol": {"ωB97M-V": 32.1, "PBE0-D3(BJ)": 32.2, "r²SCAN-D4": 31.3, "LC-ωPBE-D3(BJ)": 31.7, "CCSD(T)": 32.3, "ωB97M-V in C-PCM": 39.2}, "energy_without_thermal_terms_by_ωB97M-V_kJ_per_mol": -27.3, "centre": "Si3", "centre's_charge": 1.74, "centre's_neighbours": [{"atoms": "Si3–N2", "group": "NH(B), which leaves", "length_ang": 1.791, "bond_order": 0.62, "charge": -0.93, "hydrogen_bonds_accepted": 0}, {"atoms": "Si3–N4", "group": "NH₂", "length_ang": 1.757, "bond_order": 0.73, "charge": -1.0, "hydrogen_bonds_accepted": 1, "angle_from_the_leaving_atom": 117}, {"atoms": "Si3–N5", "group": "NH₃", "length_ang": 2.07, "bond_order": 0.37, "charge": -0.77, "hydrogen_bonds_accepted": 0, "angle_from_the_leaving_atom": 88}, {"atoms": "Si3–N6", "group": "NH₂", "length_ang": 1.722, "bond_order": 0.81, "charge": -1.03, "hydrogen_bonds_accepted": 0, "angle_from_the_leaving_atom": 117}, {"atoms": "Si3–O10", "group": "OH", "length_ang": 1.744, "bond_order": 0.6, "charge": -0.96, "hydrogen_bonds_accepted": 0, "angle_from_the_leaving_atom": 95}], "other_changing_bonds": [{"atoms": "N6–H25", "length_ang": 2.817, "bond_order": 0}, {"atoms": "F7–H25", "length_ang": 0.944, "bond_order": 0.72}], "other_imaginary_modes_counted_as_real_per_cm": ["33i"]}, {"from": "intermediate 1", "to": "an adduct", "point": "saddle 6", "what": "Between the two ends of its descents, Si3–O10 forms and H21 moves from O8 to N6.", "unstable_mode_per_cm": "1006i", "that_mode_mostly_changes": ["O8–H21", "N6–H21"], "free_energy_at_25_C_kJ_per_mol": {"ωB97M-V": 38.9, "PBE0-D3(BJ)": 34.5, "r²SCAN-D4": 20.8, "LC-ωPBE-D3(BJ)": 35.7, "CCSD(T)": 46.5, "ωB97M-V in C-PCM": 47.9}, "energy_without_thermal_terms_by_ωB97M-V_kJ_per_mol": -33.9, "centre": "Si3", "centre's_charge": 1.76, "centre's_neighbours": [{"atoms": "Si3–N2", "group": "NH(B), which leaves", "length_ang": 1.813, "bond_order": 0.61, "charge": -0.92, "hydrogen_bonds_accepted": 0}, {"atoms": "Si3–N4", "group": "NH₂", "length_ang": 1.794, "bond_order": 0.68, "charge": -1.0, "hydrogen_bonds_accepted": 1, "angle_from_the_leaving_atom": 102}, {"atoms": "Si3–N5", "group": "NH₃", "length_ang": 1.971, "bond_order": 0.45, "charge": -0.75, "hydrogen_bonds_accepted": 0, "angle_from_the_leaving_atom": 92}, {"atoms": "Si3–N6", "group": "NH₃", "length_ang": 1.865, "bond_order": 0.58, "charge": -0.86, "hydrogen_bonds_accepted": 0, "angle_from_the_leaving_atom": 98}, {"atoms": "Si3–F7", "group": "F", "length_ang": 1.713, "bond_order": 0.5, "charge": -0.65, "hydrogen_bonds_accepted": 0, "angle_from_the_leaving_atom": 91}, {"atoms": "Si3–O10", "group": "OH₂", "length_ang": 2.086, "bond_order": 0.3, "charge": -0.7, "hydrogen_bonds_accepted": 0, "angle_from_the_leaving_atom": 169}], "other_changing_bonds": [{"atoms": "N6–H21", "length_ang": 1.26, "bond_order": 0.48}, {"atoms": "O8–H21", "length_ang": 1.265, "bond_order": 0.39}]}, {"from": "an adduct", "to": "an adduct", "point": "saddle 7", "what": "Between the two ends of its descents, H21 moves from O10 to N5 and H26 moves from O8 to O10.", "unstable_mode_per_cm": "1013i", "that_mode_mostly_changes": ["N5–H21", "O10–H21"], "free_energy_at_25_C_kJ_per_mol": {"ωB97M-V": 50.0, "PBE0-D3(BJ)": 39.3, "r²SCAN-D4": 25.5, "LC-ωPBE-D3(BJ)": 40.0, "CCSD(T)": 57.7, "ωB97M-V in C-PCM": 68.0}, "energy_without_thermal_terms_by_ωB97M-V_kJ_per_mol": -22.1, "centre": "Si3", "centre's_charge": 1.77, "centre's_neighbours": [{"atoms": "Si3–N2", "group": "NH(B), which leaves", "length_ang": 1.81, "bond_order": 0.62, "charge": -0.92, "hydrogen_bonds_accepted": 0}, {"atoms": "Si3–N4", "group": "NH₃", "length_ang": 1.934, "bond_order": 0.5, "charge": -0.78, "hydrogen_bonds_accepted": 0, "angle_from_the_leaving_atom": 90}, {"atoms": "Si3–N5", "group": "NH₂", "length_ang": 1.849, "bond_order": 0.6, "charge": -0.89, "hydrogen_bonds_accepted": 1, "angle_from_the_leaving_atom": 98}, {"atoms": "Si3–N6", "group": "NH₃", "length_ang": 1.913, "bond_order": 0.5, "charge": -0.79, "hydrogen_bonds_accepted": 0, "angle_from_the_leaving_atom": 94}, {"atoms": "Si3–F7", "group": "F", "length_ang": 1.695, "bond_order": 0.51, "charge": -0.64, "hydrogen_bonds_accepted": 0, "angle_from_the_leaving_atom": 95}, {"atoms": "Si3–O8", "group": "OH₂", "length_ang": 1.977, "bond_order": 0.37, "charge": -0.72, "hydrogen_bonds_accepted": 0, "angle_from_the_leaving_atom": 173}], "other_changing_bonds": [{"atoms": "N5–H21", "length_ang": 1.338, "bond_order": 0.4}, {"atoms": "O8–H26", "length_ang": 1.05, "bond_order": 0.61}, {"atoms": "O10–H21", "length_ang": 1.183, "bond_order": 0.46}, {"atoms": "O10–H26", "length_ang": 1.477, "bond_order": 0.23}]}], "net_reaction": {"about": "That bond's reaction with the neutral reagent, between separate molecules in the continuum with no explicit water, each at 1 mol/L but for water, which is pure. Against eight measured equilibria, ωB97M-V's net reactions are 28 kJ/mol (109%) too favourable for the four in which HF replaces a borate's OH, and 6 (47%) off on average for the rest. Against the NBS tables (Wagman et al., J. Phys. Chem. Ref. Data 11, Suppl. 2, 1982), ωB97M-V in SMD hydrates a lone HF 14 kJ/mol (43%) too weakly, and a water 4 kJ/mol (16%) too strongly, which by itself makes the side with HF too high.", "smiles": "BN[Si](N)(N)N + F >> BN + N[Si](N)(N)F", "free_energy_at_25_C_kJ_per_mol": {"ωB97M-V": -103.5, "PBE0-D3(BJ)": -99.4, "r²SCAN-D4": -107.2, "LC-ωPBE-D3(BJ)": -101.6, "CCSD(T)": -100.2, "ωB97M-V in C-PCM": -104.1}, "energy_without_thermal_terms_by_ωB97M-V_kJ_per_mol": -95.3}, "other_saddles_or_held_points": {"about": "These are the structures' own B3LYP-D4 energies, with no thermal terms, above the reactants' complex. None is on the paths above.", "list": [{"between": ["an adduct", "an adduct"], "is_a_saddle": true, "energy_kJ_per_mol": -24.5, "changing_bonds_ang": ["O–H 1.17", "O–H 1.26"]}, {"between": ["intermediate 2", "an adduct"], "is_a_saddle": true, "energy_kJ_per_mol": 48.6, "changing_bonds_ang": ["Si–O 2.32", "O–H 1.53", "O–H 1.03"]}, {"between": ["the products' complex", "an adduct"], "is_a_saddle": true, "energy_kJ_per_mol": 74.8, "changing_bonds_ang": ["N–Si 2.88", "N–H 1.88", "O–H 1.54", "O–H 1.03"]}, {"between": ["the products' complex", "an adduct"], "is_a_saddle": true, "energy_kJ_per_mol": 75.0, "changing_bonds_ang": ["N–Si 2.86", "N–H 1.79"]}]}, "starts_in_the_search": 7476, "series": ["Si(NH₂)₃ bound to N, in which what changes is the group that leaves", "Si(NH₂)₃–NHBH₂ with each etchant"], "structures_ang": {"the separate cluster": ["B -1.792 -0.699 -1.398", "N -0.487 -0.235 -1.204", "Si 0.379 0.171 0.274", "N 2.017 0.175 -0.251", "N -0.221 -0.926 1.448", "N 0.152 1.717 0.974", "H -2.210 -0.870 -2.523", "H -2.507 -0.931 -0.450", "H 0.040 -0.042 -2.057", "H 2.358 -0.573 -0.852", "H 2.746 0.465 0.398", "H -0.386 -1.901 1.210", "H 0.069 -0.834 2.419", "H 0.546 2.546 0.536", "H -0.705 1.938 1.475"], "the reactants' complex": ["B -3.025 1.296 0.351", "N -1.717 1.731 0.080", "Si -0.393 0.854 -0.614", "N 1.030 1.524 -0.018", "N -0.671 -0.859 -0.070", "N -0.259 0.677 -2.307", "F 1.539 -2.256 -0.367", "O -0.405 -0.894 2.779", "O 2.205 -0.985 -2.582", "O 2.152 -1.574 2.048", "H -3.841 2.075 0.782", "H -3.326 0.143 0.150", "H -1.529 2.721 0.252", "H 1.093 1.942 0.907", "H 1.943 1.284 -0.398", "H 0.183 -1.469 -0.266", "H -1.488 -1.309 -0.499", "H 2.031 -1.510 -1.758", "H -0.062 1.514 -2.857", "H -0.942 0.099 -2.798", "H -0.796 -0.896 0.965", "H 1.978 -1.835 1.097", "H 1.429 -0.387 -2.620", "H 0.552 -1.090 2.613", "H 2.740 -0.806 1.997", "H -0.422 0.009 3.132"], "saddle 1": ["B -2.227 -2.778 -0.733", "N -1.614 -1.599 -1.171", "Si -0.880 -0.326 -0.209", "N 0.468 -1.249 0.657", "N -2.029 0.054 0.981", "N -0.252 0.708 -1.390", "F 0.362 1.314 1.159", "O 2.908 -0.965 -0.819", "O -0.764 3.639 0.883", "O 2.812 1.491 0.369", "H -2.708 -3.548 -1.533", "H -2.267 -3.028 0.451", "H -1.596 -1.455 -2.181", "H 0.193 -2.203 0.915", "H 1.339 -1.307 0.083", "H -1.870 0.817 1.631", "H -3.016 -0.105 0.792", "H 0.234 1.571 -1.177", "H -0.418 0.562 -2.381", "H -0.437 4.190 1.609", "H 3.667 -1.449 -0.460", "H 2.975 -0.054 -0.432", "H 0.722 -0.744 1.514", "H -0.323 2.755 1.014", "H 1.858 1.469 0.675", "H 2.865 2.239 -0.245"], "intermediate 1": ["B -1.629 -0.925 -1.125", "N -1.370 -0.071 -0.052", "Si -0.029 0.985 0.438", "N 0.309 2.388 -0.547", "N 0.891 0.457 1.833", "N 1.230 -0.051 -0.704", "F -1.097 1.887 1.442", "O -1.391 2.422 -2.814", "O 1.136 -2.934 0.060", "O 0.019 -2.128 2.441", "H -2.701 -1.489 -1.190", "H -0.819 -1.108 -2.003", "H -2.156 0.028 0.591", "H 0.081 3.289 -0.129", "H 1.204 2.460 -1.028", "H 0.766 1.016 2.676", "H 1.882 0.245 1.723", "H 1.006 0.015 -1.700", "H 1.236 -1.059 -0.471", "H 2.193 0.285 -0.601", "H -1.899 1.597 -2.801", "H -0.818 2.374 -2.003", "H 0.704 -2.747 0.929", "H 0.438 -3.331 -0.482", "H 0.308 -1.180 2.295", "H 0.508 -2.426 3.222"], "saddle 2": ["B -2.808 -0.747 1.240", "N -2.187 -0.019 0.236", "Si -0.445 0.363 -0.153", "N -0.411 -0.182 -1.881", "N 0.297 -1.211 0.511", "N -0.199 1.113 1.670", "F -0.829 1.952 -0.642", "O 1.466 1.040 -0.329", "O 1.830 0.739 -3.018", "O 2.728 -0.802 0.945", "H -2.152 -1.268 2.122", "H -4.016 -0.871 1.262", "H -2.822 0.393 -0.448", "H 0.969 0.284 -2.706", "H -0.563 -1.184 -2.002", "H 0.230 -1.977 -0.163", "H -0.200 -1.545 1.340", "H 0.774 1.313 1.917", "H -0.707 1.999 1.743", "H -0.574 0.502 2.401", "H 1.556 -1.088 0.814", "H 2.458 0.020 -3.188", "H 1.756 1.055 -1.275", "H -1.138 0.280 -2.430", "H 2.868 -0.585 1.879", "H 2.121 0.428 0.155"], "intermediate 2": ["B -1.362 -2.571 0.582", "N -0.344 -2.008 -0.172", "Si 0.647 -0.458 -0.049", "N -0.625 0.466 0.843", "N 1.502 -1.125 1.615", "N -0.071 0.076 -1.819", "F 1.915 -1.275 -0.921", "O -2.046 2.270 -0.590", "O 0.570 3.363 -0.808", "O 1.673 0.977 -0.010", "H -1.834 -3.649 0.272", "H -1.799 -2.014 1.570", "H -0.043 -2.584 -0.958", "H -0.229 1.107 1.532", "H -1.286 -0.128 1.341", "H 0.819 -1.519 2.268", "H 2.000 -0.381 2.111", "H 0.321 -0.493 -2.573", "H 0.139 1.052 -2.042", "H 2.184 -1.863 1.418", "H -1.088 -0.028 -1.862", "H -2.625 2.728 0.036", "H -1.561 1.561 -0.037", "H -0.383 3.129 -0.779", "H 2.514 0.836 -0.466", "H 1.012 2.532 -0.503"], "saddle 3": ["B -1.845 -2.035 0.823", "N -1.707 -0.738 0.222", "Si 0.069 0.117 0.637", "N -0.557 1.286 1.808", "N 1.937 0.643 0.942", "N 0.837 -1.257 -0.615", "F 0.313 -1.072 1.861", "O -0.067 1.175 -0.721", "O -1.481 -0.503 -2.283", "O 2.195 2.194 -1.740", "H -1.218 -2.962 0.371", "H -2.598 -2.214 1.750", "H -2.397 -0.069 0.567", "H -2.336 -0.317 -2.696", "H -1.195 1.990 1.442", "H 2.323 1.218 0.182", "H 2.580 -0.141 1.087", "H 1.693 -0.929 -1.070", "H 1.064 -2.141 -0.152", "H 0.185 -1.468 -1.380", "H 1.969 1.212 1.792", "H -1.703 -0.698 -0.957", "H -0.587 0.762 -1.458", "H -0.939 0.911 2.674", "H 2.162 3.158 -1.658", "H 1.303 1.878 -1.430"], "the products' complex": ["B 1.557 0.867 2.686", "N 1.904 0.337 1.454", "Si -1.093 -0.640 -0.652", "N -0.961 -2.149 0.154", "N -0.619 -1.531 -2.363", "N -1.861 0.157 0.997", "F -2.556 -0.307 -1.363", "O 0.028 0.489 -0.801", "O 2.132 0.365 -2.350", "O -0.218 2.940 0.110", "H 2.333 0.817 3.615", "H 0.469 1.384 2.825", "H 2.801 -0.110 1.282", "H 1.320 0.417 -1.751", "H -1.058 -2.254 1.160", "H -0.653 -0.857 -3.133", "H -1.245 -2.301 -2.618", "H -1.185 0.178 1.767", "H -2.125 1.132 0.828", "H -2.698 -0.322 1.341", "H 0.334 -1.909 -2.355", "H 2.735 1.041 -2.011", "H 1.280 0.353 0.636", "H -0.538 -2.972 -0.264", "H 0.042 2.877 1.041", "H -0.129 1.998 -0.235"], "intermediate 3": ["B 0.425 -2.007 2.113", "N 0.364 -0.647 1.804", "Si 0.841 0.203 0.323", "N 1.548 1.759 0.439", "N -0.937 1.035 0.223", "N 2.652 -0.594 0.403", "F -1.496 -0.565 -2.523", "O 0.631 -0.645 -1.077", "O -2.977 -1.080 -0.458", "O -1.394 2.025 -2.584", "H 0.930 -2.786 1.335", "H -0.029 -2.414 3.160", "H -0.099 -0.061 2.500", "H 2.545 1.930 0.524", "H -2.283 2.377 -2.737", "H -1.131 1.649 1.020", "H -1.065 1.600 -0.632", "H 2.607 -1.616 0.375", "H 3.233 -0.306 -0.390", "H 3.163 -0.346 1.256", "H -1.686 0.325 0.204", "H -2.707 -1.946 -0.119", "H -2.454 -0.956 -1.300", "H 1.020 2.625 0.403", "H -1.491 1.033 -2.647", "H -0.209 -0.594 -1.617"], "saddle 4": ["B 0.739 -2.531 -0.515", "N 1.376 -1.291 -0.361", "Si 0.776 0.103 0.470", "N -0.915 0.332 0.480", "N 0.985 -0.355 2.275", "N 1.880 1.382 0.388", "F -2.084 0.464 -2.124", "O -2.594 -2.062 -1.980", "O -1.431 2.888 1.669", "O 0.415 0.960 -2.154", "H -0.366 -2.691 -0.048", "H 1.297 -3.431 -1.095", "H 2.314 -1.201 -0.753", "H -1.249 2.017 1.235", "H -1.456 -0.279 1.095", "H 0.420 -1.172 2.542", "H 0.713 0.404 2.914", "H 1.933 2.057 1.149", "H 2.080 1.825 -0.505", "H 1.960 -0.592 2.498", "H -2.390 -1.083 -2.038", "H -1.957 -2.402 -1.334", "H -1.403 0.409 -0.427", "H -0.980 3.537 1.108", "H -0.572 0.791 -2.239", "H 0.508 1.918 -2.251"], "saddle 5": ["B 1.615 2.401 0.946", "N 1.337 1.767 -0.256", "Si 0.119 0.518 -0.663", "N 0.628 -0.758 -1.759", "N 0.937 -0.658 0.831", "N -1.316 0.490 0.288", "F -1.276 2.851 2.630", "O -1.276 -2.774 -1.642", "O -0.614 -3.270 0.981", "O -0.580 1.406 -1.991", "H 2.401 3.318 1.016", "H 1.063 2.028 1.967", "H 1.803 2.155 -1.078", "H -0.938 -3.134 0.057", "H 1.446 -1.317 -1.525", "H 0.471 -1.575 0.914", "H 0.871 -0.208 1.747", "H -2.190 0.865 -0.069", "H -1.445 -0.020 1.156", "H 1.933 -0.834 0.674", "H -2.153 -2.372 -1.735", "H -0.629 -2.010 -1.728", "H 0.684 -0.489 -2.741", "H -1.381 -3.084 1.543", "H -0.559 2.442 2.172", "H -0.952 2.261 -1.735"], "saddle 6": ["B -1.318 -2.815 0.711", "N -0.344 -2.210 -0.073", "Si 0.378 -0.547 -0.082", "N -0.684 0.324 1.073", "N 1.595 -0.976 1.407", "N -0.557 0.128 -1.548", "F 1.645 -1.059 -1.116", "O -1.042 2.590 -1.810", "O -0.173 3.013 0.654", "O 1.564 1.168 -0.132", "H -1.644 -3.967 0.498", "H -1.854 -2.216 1.618", "H 0.048 -2.808 -0.801", "H -0.659 -0.014 2.034", "H -1.666 0.289 0.793", "H 1.122 -1.516 2.137", "H 1.995 -0.145 1.853", "H -1.499 -0.274 -1.555", "H -0.132 -0.186 -2.423", "H 2.383 -1.544 1.084", "H -0.752 1.366 -1.676", "H -0.447 2.946 -2.485", "H -0.543 3.007 -0.282", "H -0.472 2.119 0.993", "H 1.989 1.326 -0.990", "H 1.066 1.999 0.117"], "saddle 7": ["B 2.270 1.056 1.282", "N 1.835 0.449 0.110", "Si 0.178 0.117 -0.540", "N 0.672 -1.722 -0.879", "N -0.549 1.800 -0.301", "N -0.526 -0.421 1.156", "F 0.578 0.460 -2.151", "O -1.579 -0.469 -1.231", "O 0.520 -2.853 1.584", "O -3.013 1.466 -0.576", "H 3.455 1.201 1.499", "H 1.469 1.454 2.103", "H 2.582 0.161 -0.523", "H 0.730 -2.273 0.033", "H 0.022 -2.220 -1.491", "H -0.312 2.202 0.609", "H -0.180 2.454 -0.995", "H -0.274 0.246 1.891", "H -0.127 -1.377 1.455", "H -1.546 -0.497 1.171", "H -1.881 1.772 -0.423", "H 1.333 -2.835 2.110", "H -1.572 -0.626 -2.189", "H 1.588 -1.778 -1.332", "H -3.353 1.984 -1.321", "H -2.322 0.250 -1.052"]}, "run_times": ["search by a learned potential (OrbMol-v2) plus a model of solvation (26 atoms): 658 s on 32 vCPUs (Intel Xeon).", "convergence of saddles, with the descents to their ends, by B3LYP-D4 in C-PCM water, in PySCF, 16 runs (26 atoms): 90 to 971 s each on 8 vCPUs (AMD EPYC, Intel Xeon).", "relaxation of the lowest candidates by B3LYP-D4 in C-PCM water, in PySCF, 5 runs (26 atoms): 250 to 384 s each on 8 vCPUs (AMD EPYC, Intel Xeon).", "vibrations by B3LYP-D4 in C-PCM water, in PySCF, 12 runs (26 atoms): 562 to 749 s each on 16 vCPUs (AMD EPYC, Intel Xeon).", "def2-TZVPD single points in PySCF, in four functionals in SMD water, and in ωB97M-V also in C-PCM and a vacuum, 22 runs (2 to 26 atoms): 11 to 1,188 s each on 4 vCPUs (AMD EPYC, Intel Xeon).", "search by a learned potential (OrbMol-v2) plus a model of solvation, 4 runs (11 to 15 atoms): 122 to 238 s each on 16 vCPUs (AMD EPYC).", "relaxation of the lowest candidates by B3LYP-D4 in C-PCM water, in PySCF, 9 runs (2 to 15 atoms): 12 to 173 s each on 4 vCPUs (AMD EPYC, Intel Xeon).", "vibrations by B3LYP-D4 in C-PCM water, in PySCF, 6 runs (2 to 15 atoms): 7 to 346 s each on 4 vCPUs (AMD EPYC, Intel Xeon).", "search by a learned potential (OrbMol-v2) plus a model of solvation, 2 runs (2 to 6 atoms): 11 to 15 s each on 4 vCPUs (AMD EPYC, Intel Xeon)."]}